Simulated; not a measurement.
{"material": "AlN with Mg on 25% of the cation sites and Ta on 12.5% of the cation sites, as a (0001) film at -3% biaxial strain", "series": ["AlN with 2n Mg on cation sites and n Ta on cation sites, in a cell of 48 formula units, as a film at -3% strain: the number n changes", "AlN with 12 Mg on cation sites and 6 Ta on cation sites, in a cell of 48 formula units, as a film: the strain changes"], "method": "Plane-wave PAW DFT in our DFT code, with static nuclei, in a neutral periodic cell of 48 formula units, Al30Mg12Ta6N48. Structures were searched with the learned potential PET-MAD, which also proposed the steps, and relaxed on r²SCAN+rVV10's forces at the k-point (¼, ¼, ¼). Values in r²SCAN, PBEsol and LDA are each relaxed again in that functional, on its own lattice, and HSE06's are single points on the r²SCAN+rVV10 structures. Energies, gaps and charges are taken on four k-points that include Γ, after a search for lower electronic states, which also tries spin in the main method, and in the others if the gap is narrow. A gap is between the last filled and the first empty level there, a defect's included. The smooth cutoff is centred at 570 eV, or 510 eV in HSE06. The film is a bulk cell with no surfaces, whose plane is held at this strain from the same composition's stress-free wurtzite phase (positive is tensile). Its height is free. The cations are in one fixed quasi-random arrangement. Coordinations are Hoppe's effective ones, with their weighted bond lengths. The layered structure is the wurtzite's own cell, relaxed with each column's mean buckling held at zero, so it needn't be a minimum. Two cells' levels are lined up by the mean electrostatic potential at their N atoms. There is no vibrational, surface or interface energy.", "known_errors": ["The checks against measurements give mean differences, for r²SCAN+rVV10 unless another method is named. Our marks were set beforehand. A value's is in brackets, and changes between compositions or stresses have to be within 50% of their size, with 80% going the right way.", "The lattice constant a, against AlScN and GaScN films: 0.8% off on 13 values (mark 1%); the changes are 31% off; 9 of 9 go the right way. This met our marks.", "The ratio c/a, against AlScN, AlBN, GaScN and ZnMgO films: 0.9% off on 20 values (mark 1.5%); the changes are 33% off; 12 of 12 go the right way. This met our marks.", "The HSE06 gap, against AlScN, AlBN, AlYN and ZnMgO films: 12% off on 13 values (mark 10%); the changes are 39% off; 7 of 8 go the right way. This missed our marks.", "The dopant's share past which rock salt is lower than wurtzite, against where it first appears in films: 33% off on 4 values (mark 25%). This missed our marks. It's 49% against 35 to 40% in AlScN, 37% against 58% in ZnMgO, and 19% against 30% in AlCrN.", "Other dopants weren't checked, nor the effects of vacancies or strain.", "VASP's r²SCAN+rVV10 differs by 1% on 7 energies (of 339 meV per formula unit on average).", "In undoped crystals, on 33 energies (of 350 meV per formula unit on average), the differences from the RPA are 3% for r²SCAN+rVV10, 5% for r²SCAN, 9% for PBEsol, 6% for LDA and 4% for HSE06.", "A doped cell's stress-free phases are searched twice, the second time harder. So a lower form may remain.", "Another quasi-random arrangement of the dopants changed 36 energies between phases by 5% on average, and 27 meV per formula unit at most."], "energy_over_the_wurtzite_phase_meV_per_formula_unit": {"layered hexagonal (held flat)": {"r²SCAN+rVV10": 456.4, "r²SCAN": 460.4, "PBEsol": 421.6, "LDA": 424.8, "HSE06": 455.0, "methods_agree_on_the_sign": "yes"}}, "lowest_of_these": {"r²SCAN+rVV10": "wurtzite", "r²SCAN": "wurtzite", "PBEsol": "wurtzite", "LDA": "wurtzite", "HSE06": "wurtzite"}, "changes": {"from": "AlN with Mg on 25% of the cation sites and Ta on 12.5% of the cation sites, as a (0001) film at 0% biaxial strain", "the layered hexagonal (held flat) phase's energy over the wurtzite phase's, in meV per formula unit": {"r²SCAN+rVV10": 230.6, "r²SCAN": 225.4, "PBEsol": 225.8, "LDA": 235.0, "HSE06": 226.2, "methods_agree_on_the_sign": "yes"}, "the wurtzite phase's gap, in eV": {"r²SCAN+rVV10": -0.2, "r²SCAN": -0.21, "PBEsol": -0.19, "LDA": -0.18, "HSE06": -0.2, "methods_agree_on_the_sign": "yes"}, "the wurtzite phase's last filled and first empty levels, in eV": {"HSE06": [0.13, -0.08]}}, "phases": {"wurtzite": {"search": "PET-MAD relaxed 17 starts, of which 17 kept this phase, and r²SCAN+rVV10 refined 1.", "r²SCAN+rVV10": {"a_A": 3.121, "c_A": 5.181, "c_over_a": 1.66, "mean_u": 0.3752, "least_and_most_buckling_of_a_column_A": [0.49, 0.77], "volume_per_cation_site_A3": 21.85, "by_element": {"Al": {"coordination": 3.9, "bond_A": 1.874, "bader_charge_e": 2.5}, "Ta": {"coordination": 3.9, "bond_A": 1.933, "bader_charge_e": 2.49}, "Mg": {"coordination": 3.9, "bond_A": 2.015, "bader_charge_e": 1.69}, "N": {"coordination": 3.8, "bond_A": 1.909, "bader_charge_e": -2.29}}, "mean_stress_in_the_plane_GPa": -11.3}, "r²SCAN": {"a_A": 3.125, "c_A": 5.19}, "PBEsol": {"a_A": 3.13, "c_A": 5.192}, "LDA": {"a_A": 3.105, "c_A": 5.145}, "gap_eV": {"r²SCAN+rVV10": 1.71, "r²SCAN": 1.71, "PBEsol": 1.43, "LDA": 1.41, "HSE06": 2.55}}, "layered hexagonal (held flat)": {"r²SCAN+rVV10": {"a_A": 3.121, "c_A": 4.657, "c_over_a": 1.492, "mean_u": 0.5, "least_and_most_buckling_of_a_column_A": [0.0, 0.0], "volume_per_cation_site_A3": 19.64, "by_element": {"Al": {"coordination": 3.4, "bond_A": 1.792, "bader_charge_e": 2.52}, "Ta": {"coordination": 3.7, "bond_A": 1.908, "bader_charge_e": 2.51}, "Mg": {"coordination": 3.4, "bond_A": 1.905, "bader_charge_e": 1.69}, "N": {"coordination": 3.4, "bond_A": 1.828, "bader_charge_e": -2.31}}, "mean_stress_in_the_plane_GPa": -46.6}, "r²SCAN": {"a_A": 3.125, "c_A": 4.685}, "PBEsol": {"a_A": 3.13, "c_A": 4.637}, "LDA": {"a_A": 3.105, "c_A": 4.581}, "gap_eV": {"r²SCAN+rVV10": 1.01, "r²SCAN": 1.05, "PBEsol": 0.72, "LDA": 0.66, "HSE06": 1.68}, "last_filled_and_first_empty_levels'_shifts_from_the_wurtzite_phase_eV": {"HSE06": [0.27, -0.59]}}}, "r²SCAN+rVV10_structure_of_the_wurtzite_phase": {"cell_A": [[9.363, 0.0, 0.0], [0.0, 10.812, 0.0], [0.0, 0.0, 10.361]], "fractional_positions": {"Al": "0.9970 0.0019 0.9856; 0.1664 0.2505 0.9912; 0.9918 0.0026 0.5051; 0.1653 0.2559 0.4996; 0.9916 0.1675 0.7527; 0.1560 0.4204 0.7572; 0.9972 0.6626 0.2506; 0.1681 0.9242 0.2489; 0.9957 0.4901 0.5041; 0.9862 0.6624 0.7478; 0.1579 0.9253 0.7587; 0.3383 0.1665 0.2578; 0.5056 0.4086 0.2535; 0.5047 0.2509 0.4902; 0.3358 0.4895 0.9985; 0.5115 0.7516 0.9892; 0.5044 0.9280 0.2591; 0.5056 0.9167 0.7567; 0.8262 0.2503 0.9849; 0.6639 0.1623 0.2539; 0.6661 0.9999 0.4998; 0.8287 0.2517 0.5046; 0.6711 0.1628 0.7495; 0.8301 0.4169 0.7494; 0.6664 0.4965 0.9910; 0.8296 0.9202 0.2554; 0.6731 0.4930 0.5044; 0.8296 0.7539 0.5035; 0.6722 0.6626 0.7564; 0.8314 0.9187 0.7514", "Ta": "0.9988 0.1669 0.2447; 0.1643 0.7518 0.4911; 0.3329 0.1664 0.7439; 0.3330 0.6656 0.2370; 0.3241 0.6700 0.7689; 0.6744 0.6655 0.2455", "Mg": "0.1626 0.4164 0.2540; 0.9987 0.5006 0.9979; 0.1554 0.7580 0.0014; 0.3373 0.9988 0.0031; 0.5063 0.2501 0.0035; 0.3392 0.0032 0.4940; 0.5076 0.4163 0.7574; 0.3364 0.4890 0.5033; 0.5101 0.7498 0.5067; 0.6698 0.0003 0.9980; 0.8367 0.4161 0.2518; 0.8447 0.7514 0.9870", "N": "0.9984 0.9961 0.1856; 0.1713 0.2378 0.1781; 0.9982 0.1658 0.4372; 0.1553 0.4139 0.4480; 0.9985 0.0045 0.6846; 0.1572 0.2527 0.6867; 0.9997 0.1710 0.9369; 0.1763 0.4099 0.9354; 0.0002 0.5115 0.1915; 0.1598 0.7565 0.2060; 0.9935 0.6651 0.4418; 0.1502 0.9185 0.4332; 0.9966 0.4994 0.6864; 0.1592 0.7592 0.6800; 0.0112 0.6638 0.9154; 0.1595 0.9271 0.9330; 0.3343 0.0008 0.2067; 0.5015 0.2458 0.2037; 0.3294 0.1812 0.4400; 0.5156 0.4146 0.4344; 0.3319 0.9922 0.6954; 0.5050 0.2413 0.6762; 0.3274 0.1718 0.9248; 0.5004 0.4240 0.9489; 0.3447 0.4975 0.1872; 0.5039 0.7593 0.1841; 0.3330 0.6674 0.4247; 0.5126 0.9166 0.4350; 0.3199 0.5096 0.7018; 0.4971 0.7442 0.7038; 0.3407 0.6624 0.9577; 0.5011 0.9063 0.9314; 0.6695 0.9998 0.2000; 0.8291 0.2391 0.1775; 0.6721 0.1649 0.4390; 0.8337 0.4117 0.4487; 0.6658 0.9975 0.6838; 0.8334 0.2491 0.6859; 0.6725 0.1691 0.9238; 0.8236 0.4116 0.9302; 0.6591 0.5019 0.1820; 0.8413 0.7565 0.1971; 0.6810 0.6577 0.4314; 0.8354 0.9168 0.4402; 0.6761 0.5075 0.6830; 0.8280 0.7533 0.6836; 0.6653 0.6606 0.9381; 0.8431 0.9232 0.9259"}}, "run_times": ["one phase's search with PET-MAD, and its r²SCAN+rVV10 relaxations in our DFT code, 2 runs (96 atoms): 169 to 267 s each on 8 vCPUs (AMD EPYC).", "one phase's r²SCAN+rVV10 relaxations in our DFT code as a clamped film, with starts and steps from PET-MAD (96 atoms): 176 s on 8 vCPUs (AMD EPYC).", "one route's r²SCAN+rVV10 relaxations and elastic bands in our DFT code, with starts and steps from PET-MAD (96 atoms): 1,441 s on 8 vCPUs (Intel Xeon).", "r²SCAN+rVV10 single points in our DFT code, with a search for lower electronic states and Bader charges (96 atoms): 880 s on 8 vCPUs (AMD EPYC 9755).", "the phases, bands and saddle relaxed again in r²SCAN, in our DFT code, with steps from PET-MAD (96 atoms): 854 s on 8 vCPUs (AMD EPYC).", "r²SCAN single points in our DFT code, with a search for lower electronic states (96 atoms): 353 s on 8 vCPUs (AMD EPYC 9755).", "the phases, bands and saddle relaxed again in PBEsol, in our DFT code, with steps from PET-MAD (96 atoms): 520 s on 8 vCPUs (AMD EPYC).", "PBEsol single points in our DFT code, with a search for lower electronic states (96 atoms): 177 s on 8 vCPUs (Intel Xeon).", "the phases, bands and saddle relaxed again in LDA, in our DFT code, with steps from PET-MAD (96 atoms): 777 s on 8 vCPUs (AMD EPYC).", "LDA single points in our DFT code, with a search for lower electronic states (96 atoms): 166 s on 8 vCPUs (AMD EPYC).", "HSE06 single points in our DFT code, with a search for lower electronic states (96 atoms): 74 s on one H100."]}